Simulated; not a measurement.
{"formula": "Sc6MgIn5", "space_group": "Immm", "property": "Bader charges", "method": {"name": "r²SCAN, with Bader's analysis of the density", "program": "our DFT code", "known_error": "In our tests on over 100 crystals, our DFT code's and VASP's mean charges of an element differed by 0.01 e in the median, and by about 0.3 e at most, in perchlorates, where our DFT code's match a calculation with all the electrons."}, "notes": ["Sites are numbered by element in the order of the structure's list, and are given only where an element's atoms differ by 0.05 e or more.", "A Bader charge is not an oxidation state: in a salt it's usually smaller, and in an alloy it also counts how the atoms share the space.", "Our own script averages the atoms' charges, and gives any maximum of the density on a bond between two like atoms of a non-metal or metalloid to those atoms.", "Electrons between the atoms, as in an electride, count as an atom's unless the density has a maximum there."], "structure": {"cell": {"a": 5.016, "b": 7.071, "c": 15.093}, "sites": [["Sc", "4g", 0, 0.2568, 0], ["Sc", "8l", 0, 0.2473, 0.331], ["Mg", "2b", 0, 0.5, 0.5], ["In", "2c", 0.5, 0.5, 0], ["In", "4i", 0, 0, 0.1577], ["In", "4j", 0.5, 0, 0.3327]], "relaxed_in": "r²SCAN", "starting_structure": "a calculated one from the Alexandria database"}, "values": {"mean_charges_e": {"Sc": 1.29, "Mg": 1.1, "In": -1.77}, "charges_of_unlike_sites_e": {"In1": -1.96, "In2": -2.02, "In3": -1.43}, "mean_basin_volumes_Å3": {"Sc": 13.9, "Mg": 10.2, "In": 34.8}}, "ground_state": {"method": "r²SCAN", "program": "our DFT code", "energy_above_hull_meV_per_atom": 28, "magnetic_order": "none"}, "notes_on_the_results": {"notes": ["The remaining notes are on the crystal's structure and ground state.", "The crystal's relaxation began in space group C2/m with 12 atoms in the primitive cell, and ended within 0.03 Å of the higher symmetry of space group Immm."]}, "run_times": {"this_property": ["Our DFT code, r²SCAN single point with Bader charges (12 atoms, 320 k-points): 19 s on 16 vCPUs (AMD EPYC)."]}}